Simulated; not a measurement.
{"formula": "BaInGe", "space_group": "P6_3/mmc", "property": "Bader charges", "method": {"name": "r²SCAN, with Bader's analysis of the density", "program": "our DFT code", "known_error": "In our tests on over 100 crystals, our DFT code's and VASP's mean charges of an element differed by 0.01 e in the median, and by about 0.3 e at most, in perchlorates, where our DFT code's match a calculation with all the electrons."}, "notes": ["Sites are numbered by element in the order of the structure's list, and are given only where an element's atoms differ by 0.05 e or more.", "A Bader charge is not an oxidation state: in a salt it's usually smaller, and in an alloy it also counts how the atoms share the space.", "Our own script averages the atoms' charges, and gives any maximum of the density on a bond between two like atoms of a non-metal or metalloid to those atoms.", "Electrons between the atoms, as in an electride, count as an atom's unless the density has a maximum there."], "caution": "The crystal's structure or ground state is in some doubt; see the notes after the results.", "structure": {"cell": {"a": 4.608, "c": 20.589}, "sites": [["Ba", "2a", 0, 0, 0], ["Ba", "2b", 0, 0, 0.25], ["In", "4f", "1/3", "2/3", 0.1396], ["Ge", "4f", "1/3", "2/3", 0.6077]], "relaxed_in": "r²SCAN", "starting_structure": "a calculated one from the Alexandria database"}, "values": {"mean_charges_e": {"Ba": 1.23, "In": -0.22, "Ge": -1.0}, "charges_of_unlike_sites_e": {"Ba1": 1.26, "Ba2": 1.19}, "mean_basin_volumes_Å3": {"Ba": 29.9, "In": 31.0, "Ge": 33.7}}, "ground_state": {"method": "r²SCAN", "program": "our DFT code", "energy_above_hull_meV_per_atom": 19, "magnetic_order": "none"}, "notes_on_the_results": {"notes": ["The remaining notes are on the crystal's structure and ground state.", "Learned potentials relaxed some other structures of this formula and put them higher, and DFT didn't calculate them, so one may still be lower."]}, "run_times": {"this_property": ["Our DFT code, r²SCAN single point with Bader charges (12 atoms, 363 k-points): 35 s on 4 vCPUs (AMD EPYC)."]}}